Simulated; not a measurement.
{"formula": "Zr6Co16Si7", "space_group": "Fm-3m", "property": "dilute substitutional solute", "of": {"solute": "As"}, "method": {"name": "r²SCAN supercell, relaxed in a fixed cell and corrected for its strain", "program": "dft", "known_error": "In pure non-magnetic metals, plain r²SCAN missed 22 measured heats of solution by 0.13 eV on average and up to 0.5, 32 changes of volume by 0.6 Å³ and up to 3.8, with transition metals' the worst, and 18 bindings with a vacancy by 0.07 eV and up to 0.2, and all three heats at saturation were 0.3 to 0.7 eV too high; no compound was checked; no magnet was checked in this functional."}, "notes": ["One atom of As took the place of one of Si or Co or Zr in an antiferromagnetic supercell of 58 atoms that repeats every 8.0 Å, and the atoms were relaxed in the fixed cell. Each of five unlike sites was calculated.", "An element's sites are numbered in the order in which the structure lists them.", "The remaining notes are on the crystal's structure and ground state.", "r²SCAN can give a metal moments that are too large, or that the real one lacks, and can choose the wrong order."], "values": {"replaces": "Si", "site": ["Si", "24d", 0, 0.25, 0.25], "heat_of_solution_from_its_element_eV": -1.18, "chemical_potential_of_the_replaced_atom_for_that_heat_from_its_element_eV": -1.77, "heat_of_solution_at_saturation_eV": 0.53, "change_of_volume_Å3_per_solute_atom": 1.9}, "structure": {"cell": {"a": 11.376}, "sites": [["Zr", "24e", 0.291, 0, 0], ["Co", "32f", 0.12, 0.12, 0.12], ["Co", "32f", 0.3265, 0.3265, 0.3265], ["Si", "4a", 0, 0, 0], ["Si", "24d", 0, 0.25, 0.25]], "relaxed_in": "r²SCAN", "starting_structure": "a calculated one from the Materials Project"}, "ground_state": {"method": "r²SCAN", "program": "dft", "energy_above_hull_meV_per_atom": 0, "magnetic_order": "antiferromagnetic"}, "notes_on_the_results": {"notes": ["Its heat of solution on Si2 is −1.18 eV, counted from black As (space group Cmce, not its usual form), so dissolving it gives off heat. That is for the growth of the host that favours the solute most, with a chemical potential, counted from the element at 0 K, of −1.77 eV for Si, in equilibrium with solid ZrCoSi from the Materials Project and solid Zr₆Co₂₃ from the Materials Project. The heat would be −1.16 eV on Si1, 0.69 eV on Co2, 0.71 eV on Zr and 0.97 eV on Co1, in the growth that favours each. So those differences needn't be site preferences. The As prefers the site of Si2 to that of Co2 by 1.94 eV where the host is grown poorest in Si, the site of Si2 to that of Co2 by 1.23 eV where it is poorest in Co, and the site of Si2 to that of Zr by 1.12 eV where it is poorest in Zr. At saturation the heat on Si2 is 0.53 eV, with chemical potentials, counted from the elements at 0 K, of −0.95 eV for As and −1.01 eV for Si, in equilibrium with elemental Co, solid ZrCoAs (structure by analogy) and solid ZrCo₆Si₄ (structure by analogy). That heat depends on how stable solid ZrCoAs and solid ZrCo₆Si₄ really are, for which only a predicted structure was used. The higher the heat at saturation, the less dissolves.", "With the As on Si2, relaxing moves the nearest atoms: 8 Co by 0.03 Å outwards on average. The As stays on the site, and as nearest neighbours has 8 Co at 2.34 to 2.54 Å. By the cell's stress and the host's bulk modulus, each atom of As would swell the crystal by 1.9 Å³, or 15% of a mean atom's volume. The As has next to no moment.", "On Si1 the As would change the volume by +2.0 Å³, and has 8 Co at 2.38 Å. On Co2 it would change the volume by +4.3 Å³, and has 6 Co at 2.44 to 2.47 Å, 3 Si at 2.50 Å and 3 Zr at 2.91 Å. On Zr it would change the volume by +2.6 Å³, ends 1.36 Å off the site, and has 4 Zr at 2.71 Å and 4 Co at 2.87 Å. On Co1 it would change the volume by +5.4 Å³, and has 6 Co at 2.49 to 2.71 Å, 4 Si at 2.59 to 2.68 Å and 3 Zr at 2.80 Å.", "No site between the atoms was calculated. Each cell was relaxed again after the As had been pushed 0.3 Å off its place, so that no symmetry could hold it. That gained no more than 0.02 eV. A lower form may still have been missed. Zero-point motion and the entropy of vibrations are left out."]}, "run_times": {"this_property": ["Choice of a supercell: 3 s on 16 vCPUs (AMD EPYC).", "r²SCAN single point, 8 runs (spin-polarised): from 3.4 min to 9.2 min (both of those: 58 atoms, 196 k-points) on 16 vCPUs, summing to 47 min.", "r²SCAN relaxation in a fixed cell, 15 runs (58 atoms, 25 k-points, spin-polarised): from 47 s (4 steps) to 4.8 min (6 steps) on 16 vCPUs, summing to 33 min.", "Together these used 21 vCPU-hours.", "Its runs, timed or not, include those on the perfect crystal, but not any shared ones behind its elements' energies and its competing phases."]}}